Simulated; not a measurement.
{"formula": "AmOBr3", "space_group": "C2/m", "property": "relaxed structure and formation energy", "method": {"name": "r²SCAN+rVV10", "program": "dft", "known_error": "On compounds of Pa to Cm in our tests, with or without rVV10, it missed over 50 measured formation enthalpies by 0.07 to 0.08 eV per atom and 147 volumes by 2.2% on average."}, "notes": ["DFT took every step of the relaxation. No distortion of lower symmetry was looked for, except any that an order of spins or orbitals brings, so the crystal may be unstable against one.", "The values with spin–orbit coupling rest on a further run, with no atom moved and the spins started along c. All the others leave it out. With Pa to Cm we haven't tested the coupling's effect on the formation energy against measurement, and it can differ much between functionals and between programs.", "The hull is built from a list of measured and predicted phases of these elements, in the same method. Most of those were relaxed by a learned potential and then loosely by DFT, which in a few left the potential's cell as it was.", "In our tests the cohesive energies of Th to Cm missed by up to 1 eV per atom.", "The density takes Am's mass number as 243.", "The states at the Fermi level are averaged over about 0.1 eV.", "A label such as Br1 counts that element's sites, in the structure's order.", "Nearly all the compounds of Am from which the hull is built are copies of like elements' compounds, so a missing competing phase is likelier than usual.", "A partly filled 5f shell has several states in r²SCAN, and a calculation can end in one that is up to 0.1 eV per atom above the lowest, with another gap and another ranking of the magnetic orders. In our tests against measurement, r²SCAN bound trivalent americium too weakly, by about 0.8 eV for each Am atom, and tetravalent by 0.4. So it can make americium divalent where it really isn't.", "The moments on americium are the spins alone, without the orbital moment, which opposes the spin and is usually as large or larger. The real moments on americium, and their order, may be quite different, or they may vanish.", "Americium has no stable isotope, so this crystal is radioactive.", "r²SCAN+rVV10 can give a metal moments that are too large, or that the real one lacks, and can choose the wrong order."], "caution": "Some of these results are doubtful; see the notes after them.", "values": {"formation_energy_eV_per_atom": -1.453, "energy_above_hull_meV_per_atom": 238, "cohesive_energy_eV_per_atom": 3.44, "band_gap_eV": 0.0, "states_at_fermi_level_per_eV_per_atom": 0.63, "unenhanced_sommerfeld_coefficient_mJ_per_K2_per_mol_of_atoms": 1.48, "density_g_per_cm3": 6.08, "volume_Å3_per_atom": 27.25, "magnetic_order": "ferromagnetic", "kind_of_order_is_decided_in_this_method": true, "net_moment_μB_per_formula_unit": 4.0, "formation_energy_with_spin_orbit_eV_per_atom": -1.543, "band_gap_with_spin_orbit_eV": 0.0, "states_at_fermi_level_with_spin_orbit_per_eV_per_atom": 0.6, "dimensions_of_bonding": 1, "is_polar": false, "nearest_neighbours_Å": {"Am–O": 2.16, "Am–Br": 2.69}, "neighbours": {"Am": "3 O (2 at 2.16 and 1 at 2.30 Å) and 4 Br (2 at 2.69 and 2 at 2.92 Å) [AmO₃Br₄ pentagonal bipyramid]", "O": "3 Am (2 at 2.16 and 1 at 2.30 Å)", "Br1": "1 Am at 2.69 Å", "Br2": "1 Am at 2.69 Å", "Br3": "2 Am at 2.92 Å (85° apart)"}, "shortest_distances_of_other_pairs_Å": {"Am–Am": 3.75}, "lowest_mixture_of_other_formulas": [{"formula": "AmBr3", "space_group": "Cmcm", "share_of_atoms": 0.4, "formation_energy_eV_per_atom": -1.842, "structure_is_by_analogy": true}, {"formula": "AmO2", "space_group": "Fm-3m", "share_of_atoms": 0.3, "formation_energy_eV_per_atom": -3.181}, {"formula": "Br2", "share_of_atoms": 0.3}], "energy_above_that_mixture_meV_per_atom": 238}, "structure": {"cell": {"a": 16.517, "b": 3.942, "c": 9.522, "beta": 118.47}, "sites": [["Am", "4i", 0.2095, 0, 0.3108], ["O", "4i", 0.2687, 0, 0.5839], ["Br", "4i", 0.0365, 0, 0.2679], ["Br", "4i", 0.3826, 0, 0.3525], ["Br", "4i", 0.3421, 0, 0.944]], "relaxed_in": "r²SCAN+rVV10", "before_relaxation": {"source": "a guess, made by putting other elements into another crystal's structure, with its cell estimated from like compounds, by learned potentials and a fit to DFT's volumes", "space_group": "C2/m", "cell": {"a": 17.097, "b": 3.852, "c": 9.566, "beta": 117.66}, "sites": [["Am", "4i", 0.1974, 0, 0.3224], ["O", "4i", 0.2756, 0, 0.5818], ["Br", "4i", 0.0512, 0, 0.3288], ["Br", "4i", 0.3368, 0, 0.2932], ["Br", "4i", 0.3723, 0, 0.9198]]}}, "notes_on_the_results": {"notes": ["The crystal's relaxation moved far from the starting structure.", "Through its 3 O and 4 Br, Am shares edges with 4 Am.", "The strongest bonds, judged by their lengths, form chains, and the shortest contact between those is Br–Br at 3.54 Å.", "The formation energy is relative to double hcp Am (antiferromagnetic in r²SCAN+rVV10, unlike the real metal), O₂ molecules and solid Br₂.", "r²SCAN puts the filled 5f levels of americium too high and the empty ones too low, which can close a gap, and then makes its magnetic order unreliable. Such salts are usually insulators, so the real crystal may well have a gap."]}, "run_times": {"relaxation_and_ground_state": ["r²SCAN+rVV10 single point (10 atoms, 36 k-points, spin-polarised): 1.9 min on 4 vCPUs (Intel Xeon).", "r²SCAN+rVV10 single point, 13 runs (spin-polarised, light settings): from 16 s (10 atoms, 81 k-points) to 42 s (20 atoms, 45 k-points) on 16 vCPUs (Intel Xeon), summing to 6.2 min.", "r²SCAN+rVV10 relaxation, 4 runs (spin-polarised): from 1.9 min (10 atoms, 400 k-points, 2 steps) to 15 min (20 atoms, 216 k-points, 11 steps) on 16 vCPUs (Intel Xeon), summing to 25 min.", "r²SCAN+rVV10 single point with band energies, 2 runs (10 atoms, 432 k-points, spin-polarised): 1.9 min (bands at 28 k-points) and 2.2 min (bands at 225 k-points) on 16 vCPUs (Intel Xeon).", "r²SCAN+rVV10 single point with density of states (10 atoms, 81 k-points, 648-point k-mesh for the density of states, spin-polarised): 53 s on 16 vCPUs (Intel Xeon).", "r²SCAN+rVV10+SOC single point with density of states (10 atoms, 81 k-points, 648-point k-mesh for the density of states): 4.6 min on 16 vCPUs (Intel Xeon).", "Together these used 11 vCPU-hours."]}}